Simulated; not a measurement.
{"formula": "(NH4)2PdCl6", "space_group": "P2_1/c", "property": "electric field gradients and quadrupole couplings", "method": {"name": "r²SCAN+rVV10", "program": "dft", "known_error": "In our tests on 74 crystals, 83 quadrupole couplings of various elements lay typically 10% from the measured ones, and within 25% four times in five, though small ones can be far off."}, "notes": ["The gradients are for atoms at rest. Vzz is the tensor's principal value of largest size. A coupling is the size of eQVzz/h, for the isotope's tabulated quadrupole moment Q (Stone, IAEA, INDC(NDS)-0833, 2021). A site's number counts its element's sites in the structure's order.", "Our tests had no ²H, and no ¹⁴N in a molecule. Where water or a CH₃, NH₃ or NH₄ group turns, a measured coupling is an average, and can be far smaller."], "caution": "Some of these results are doubtful; see the notes after them.", "values": {"sites": {"N": {"Vzz_1e21_V_per_m2": 0.144, "asymmetry": 0.9, "isotope": "14N", "quadrupole_coupling_size_MHz": 0.071, "highest_NQR_line_MHz": 0.069}, "H1": {"Vzz_1e21_V_per_m2": 2.97, "asymmetry": 0.0, "isotope": "2H", "quadrupole_coupling_size_MHz": 0.205, "highest_NQR_line_MHz": 0.154}, "H2": {"Vzz_1e21_V_per_m2": 3.06, "asymmetry": 0.0, "isotope": "2H", "quadrupole_coupling_size_MHz": 0.212, "highest_NQR_line_MHz": 0.159}, "H3": {"Vzz_1e21_V_per_m2": 2.98, "asymmetry": 0.0, "isotope": "2H", "quadrupole_coupling_size_MHz": 0.206, "highest_NQR_line_MHz": 0.154}, "H4": {"Vzz_1e21_V_per_m2": 3.06, "asymmetry": 0.0, "isotope": "2H", "quadrupole_coupling_size_MHz": 0.211, "highest_NQR_line_MHz": 0.159}, "Pd": {"Vzz_1e21_V_per_m2": null}, "Cl1": {"Vzz_1e21_V_per_m2": 26.8, "asymmetry": 0.09, "Vzz_axis": "towards a neighbouring Pd", "isotope": "35Cl", "quadrupole_coupling_size_MHz": 53.0, "highest_NQR_line_MHz": 26.5}, "Cl2": {"Vzz_1e21_V_per_m2": 26.0, "asymmetry": 0.01, "Vzz_axis": "towards a neighbouring Pd", "isotope": "35Cl", "quadrupole_coupling_size_MHz": 51.3, "highest_NQR_line_MHz": 25.6}, "Cl3": {"Vzz_1e21_V_per_m2": 26.8, "asymmetry": 0.09, "Vzz_axis": "towards a neighbouring Pd", "isotope": "35Cl", "quadrupole_coupling_size_MHz": 53.0, "highest_NQR_line_MHz": 26.5}}}, "structure": {"cell": {"a": 6.815, "b": 6.818, "c": 12.002, "beta": 124.51}, "sites": [["N", "4e", 0.2513, 0.0001, 0.7501], ["H", "4e", 0.0997, 0.5565, 0.1656], ["H", "4e", 0.2318, 0.1483, 0.7557], ["H", "4e", 0.28, 0.5676, 0.3347], ["H", "4e", 0.3942, 0.5229, 0.2444], ["Pd", "2a", 0, 0, 0], ["Cl", "4e", 0.2204, 0.2408, 0.4982], ["Cl", "4e", 0.237, 0.003, 0.2355], ["Cl", "4e", 0.2593, 0.7222, 0.5]], "relaxed_in": "r²SCAN+rVV10", "starting_structure": "a calculated one from the Materials Project"}, "ground_state": {"method": "r²SCAN+rVV10", "program": "dft", "energy_above_hull_meV_per_atom": 0, "magnetic_order": "none"}, "notes_on_the_results": {"notes": ["In 10²¹ V/m², Vzz comes out as +0.8 (asymmetry 0.02) at Pd. That isn't given as a value, since it's what is left of large parts that cancel, on which our codes have disagreed.", "By Löwdin's projections, Cl1's p orbital along the axis of Vzz holds 1.52 electrons, and the two across it 1.96 each on average; Cl2's p orbital along the axis of Vzz holds 1.53 electrons, and the two across it 1.95 each on average; Cl3's p orbital along the axis of Vzz holds 1.52 electrons, and the two across it 1.96 each on average. These counts move charge from anions to cations, so they compare only between sites with like neighbours, and to about 0.03 electron. In our tests such counts followed large changes of a gradient, but not always those of about 10%.", "Where the asymmetry is near 1, Vzz's sign and axis say little.", "The remaining notes are on the crystal's structure and ground state.", "In our tests on crystals of molecules, so narrow a gap in r²SCAN+rVV10 was typically 25 to 40% narrower than HSE06's."]}, "run_times": {"this_property": ["r²SCAN+rVV10 single point with electric field gradients (34 atoms, 90 k-points): 13 s on 16 vCPUs (AMD EPYC).", "r²SCAN+rVV10 single point (34 atoms, 90 k-points): 17 s on 16 vCPUs (AMD EPYC).", "Together these used 8.0 vCPU-minutes."]}}